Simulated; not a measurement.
{"fragment": "CHOH", "formula": "CH2O", "face": "Rh(211)", "about": "Part of a network of reactions for the thermal atomic layer deposition of Rh on itself. The slab was cut from the crystal at rev-vdW-DF2's lattice (a = 3.811 Å), and is 8.4 Å thick, with its lowest 50% of atoms held. It has (111) terraces three atoms wide, between (100) steps. In rev-vdW-DF2's tests of this slab with Cl, CO and an adatom, a finer k-mesh than the energies' moved an energy of adsorption by up to 0.02 eV (1.3%), a wider cell (where the site was the same) by 0.006 eV (0.4%), and more held layers by 0.03 eV (1.7%), where the percentages are of those energies' mean size. The clean slab has no moment in rev-vdW-DF2, but r²SCAN+rVV10 has a magnetic state that is 2 meV an atom lower, which isn't used.", "method": "Plane-wave PAW DFT. rev-vdW-DF2 made the structures and vibrations, from starts that learned potentials proposed, and r²SCAN+rVV10, optB88-vdW and RPBE are single points on those structures. optB88-vdW is close kin to rev-vdW-DF2, so their agreement shows little, and RPBE has no dispersion, so it binds large fragments too weakly. A star marks what is adsorbed. Each fragment is alone in its cell on a clean face, where a film that grows is crowded and rough. Energies are electronic, with no zero-point energy unless they say so. The slab is Rh72, with its lowest 36 atoms held, in a cell of 1.07 nm² by 25 Å, with a dipole correction. Its k-mesh is 2×2 shifted for structures and 3×3 for energies, which are extrapolated from a Gaussian smearing of 0.2 eV. Each energy had a search for lower electronic states. rev-vdW-DF2's also tested for a magnet, and the other methods have spin only where it found one. Free molecules and solids were relaxed in rev-vdW-DF2 too, in cells and meshes of their own, and each method has one cutoff for them and the slab. Atoms count as bonded within 1.22 times the sum of their covalent radii plus 0.1 Å, and hollows of different stacking aren't told apart. Wavenumbers are with the slab held still, so by the reduced mass the stretch of a bond to one of its atoms is too low, by up to about half where that atom is much the lighter.", "search": "The learned potential PET-MAD relaxed 40 starts, which were made by docking it at random sites. It then tried 16 changes to the lowest. Another learned potential relaxed 96 more starts. DFT relaxed 5 of the proposed structures.", "known_errors": ["Against 9 binding energies of H, O and small molecules on Ru, Rh and Ir, derived from measurements, the mean absolute error was 0.33 eV (29% of the mean size) in rev-vdW-DF2, 0.49 (43%) in r²SCAN+rVV10, 0.33 (29%) in optB88-vdW and 0.29 (25%) in RPBE. In rev-vdW-DF2, all of them were too strong. RPBE's error is mostly that of NH₃ and two alkanes, which it binds too weakly or not at all. In rev-vdW-DF2, 7 differences between them of over 0.2 eV (0.61 on average) were 25% off, and 100% had the right sign. So rev-vdW-DF2 missed our pass mark (0.2 eV and 25%, with differences under 50% off and 85% right in sign). Trends between faces are barely tested. No measured case had a halogen, a precursor or a large ligand, or was on Mo or a compound.", "A random 75 early fragments were searched again, about three times as hard and from another seed. In rev-vdW-DF2 that found a state over 0.1 eV lower (3% of a mean formation energy) in 6 of them, by at most 0.8 eV. The larger ones among them had had about 50 to 65 starts on PET-MAD, where later ones have 112."], "first_starts_that_became_something_else_on_PET-MAD": {"COH* + H*": 1}, "formation_energy_eV": {"reaction": "CH4(g) + H2O(g) → CHOH* + 2 H2(g)", "rev-vdW-DF2": 0.75, "r²SCAN+rVV10": 0.8, "optB88-vdW": 0.75, "RPBE": 1.4, "range": "0.65 eV, 70% of their mean size (0.05 eV without RPBE)", "signs": "agree"}, "in_rev-vdW-DF2": {"bonded": "C to 2 Rh", "bonds_to_the_slab_Å": {"C1–Rh(s)": [2.04, 2.04]}, "own_bonds_Å": {"C1–H2": 1.11, "C1–O3": 1.35, "O3–H4": 0.99}, "bader_charge_e": -0.07, "bader_charges_e": {"C1": 0.38, "H2": 0.07, "O3": -1.05, "H4": 0.55}, "work_function_eV": {"clean": 5.15, "with_it": 5.17}, "d_band_centre_of_the_bonded_atoms_when_clean_eV": -1.6, "largest_move_of_a_slab_atom_Å": 0.08, "wavenumbers_cm-1": "84 132 263 320 442 472 796 1107 1160 1326 2901 3261", "poses_and_their_eV_above_it_on_the_structures_mesh": [["C to 2 Rh", 0.0], ["C to 2 Rh", 0.08], ["C to 2 Rh", 0.21]], "structure_Å": "C1 0.00 0.00 1.51; H2 -0.43 -0.53 2.38; O3 0.80 0.98 1.96; H4 1.20 1.46 1.19; Rh(s) 0.64 -1.29 0.07; Rh(s) -1.40 0.37 0.07"}, "doubts": ["Some of these results are doubtful; see the notes after them."], "notes_on_the_results": {"doubts": ["In DFT 1 of its 5 starts didn't stay whole, and the lowest of those became COH* + H*, so this minimum may be a high and short-lived one, whose energy is no guide to how strongly the face binds it."]}, "run_times": ["a search for a fragment's poses with the learned potential PET-MAD (76 atoms): 227 s on 16 vCPUs (Intel Xeon).", "relaxations with a learned potential, and not DFT (76 atoms): 15 s on one shared H100.", "rev-vdW-DF2 relaxation of a slab, 6 runs (72 to 76 atoms): 34 to 439 s each on 16 vCPUs (AMD EPYC, Intel Xeon).", "rev-vdW-DF2 single point on a slab, with a search for lower electronic states, 3 runs (72 to 76 atoms): 25 to 383 s each on 16 vCPUs (AMD EPYC).", "r²SCAN+rVV10 single point on a slab, with a search for lower electronic states, 2 runs (72 to 76 atoms): 122 to 190 s each on 16 vCPUs (AMD EPYC).", "optB88-vdW single point on a slab, with a search for lower electronic states, 2 runs (72 to 76 atoms): 38 to 89 s each on 16 vCPUs (AMD EPYC, Intel Xeon).", "RPBE single point on a slab, with a search for lower electronic states, 2 runs (72 to 76 atoms): 29 to 114 s each on 16 vCPUs (AMD EPYC, Intel Xeon).", "rev-vdW-DF2 force constants of an adsorbate by finite differences in the DFT code (76 atoms): 408 s on 16 vCPUs (AMD EPYC)."]}